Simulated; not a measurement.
{"fragment": "Ir(hfac)(CO)2", "formula": "IrC7HO4F6", "covered_by": "Al*, 18 in the cell, or 11.2 a nm²", "abbreviations": {"hfac": "hexafluoroacetylacetonate, C5HO2F6"}, "face": "Ir(111)", "about": "Part of a network of reactions for the thermal atomic layer deposition of Ir on itself. The slab was cut from the crystal at rev-vdW-DF2's lattice (a = 3.859 Å), and is 11.1 Å thick, with its lowest 67% of atoms held. In rev-vdW-DF2's tests of this slab with Cl, CO and an adatom, a finer k-mesh than the energies' moved an energy of adsorption by up to 0.02 eV (1.0%), a wider cell (where the site was the same) by 0.05 eV (2.3%), and more held layers by 0.06 eV (2.9%), where the percentages are of those energies' mean size.", "method": "Plane-wave PAW DFT in our DFT code. rev-vdW-DF2 made the structures and vibrations, from starts that learned potentials proposed, and r²SCAN+rVV10, optB88-vdW and RPBE are single points on those structures. optB88-vdW is close kin to rev-vdW-DF2, so their agreement shows little. RPBE has no dispersion, so it binds large fragments too weakly, to the slab and to each other. A star marks what is adsorbed. Energies are electronic, with no zero-point energy unless they say so. PET-MAD ran with D3 dispersion. The slab is Ir150, with its lowest 100 atoms held, in a cell of 1.61 nm² by 30 Å, with a dipole correction. Its k-mesh is 2×2 shifted for structures and 3×3 shifted for energies, which are extrapolated from a Gaussian smearing of 0.2 eV. Each energy had a search for lower electronic states. rev-vdW-DF2's also tested for a magnet, and the other methods have spin only where it found one. In a bond or a structure the slab's atoms are marked (s) and the layer's (l), and z is from the slab's highest atom under the layer alone. Atoms count as bonded within 1.22 times the sum of their covalent radii plus 0.1 Å, and hollows of different stacking aren't told apart. Wavenumbers are with the slab held still, so by the reduced mass the stretch of a bond to one of its atoms is too low, by up to about half where that atom is much the lighter. The layer is held still too, so the stretch of a heavy atom's bond to one of its light atoms can be several times too low. The layer serves as the surface. Its atoms stay near their places in the lowest arrangement found in which all touch the slab, and none of the slab's moves by over about 1.8 Å. Each energy is taken against that layer alone. Whatever the equation names is added to the whole layer. Whether such a layer would form, or last at a process's temperature, isn't tested here.", "the_layer_alone_in_rev-vdW-DF2": {"copies_by_their_bonds": {"Al to 3 Ir": 18}, "contacts_of_bonding_length_between_copies": {"Al–Al": 33}}, "known_errors": ["Against 9 binding energies of H, O and small molecules on Ru, Rh and Ir, derived from measurements, the mean absolute error was 0.33 eV (29% of the mean size) in rev-vdW-DF2, 0.49 (43%) in r²SCAN+rVV10, 0.33 (29%) in optB88-vdW and 0.29 (25%) in RPBE. In rev-vdW-DF2, all of them were too strong. RPBE's error is mostly that of NH₃ and two alkanes, which it binds too weakly or not at all. In rev-vdW-DF2, 7 differences between them of over 0.2 eV (0.61 on average) were 25% off, and 100% had the right sign. So rev-vdW-DF2 missed our pass mark (0.2 eV and 25%, with differences under 50% off and 85% right in sign). Trends between faces are barely tested. No measured case had a halogen, a precursor or a large ligand, or was on Mo or a compound.", "In all 26 whole reactions that were checked against tabulated enthalpies (of metal halides, carbonyls and RuO₄), all four methods put the way from the gaseous precursor to the film too far uphill, by a mean 1.6 to 1.9 eV a molecule (47% to 57% of the mean size). Their spread doesn't show this error, and how it's shared among the steps is unknown.", "That check is of clean faces. Among spectators only two values were checked, water's binding among O on Ru and CO's barrier to burning among O on Rh (with 0.44 of a layer, against the measured 0.5), and the mean absolute error was 0.18 eV (20% of the mean size) in rev-vdW-DF2, 0.33 (37%) in r²SCAN+rVV10, 0.18 (21%) in optB88-vdW and 0.27 (30%) in RPBE. These are too few for a pass.", "A lower arrangement may exist. A fragment that is no step's reactant has seldom had such a start.", "Of 161 random states and tops on covered faces, a search twice as long from another seed found one lower by over 0.1 eV for 29 (18%), by 1.12 eV at most, and only a higher one for 25. It found one for 1 of the 2 that had none.", "In 14 random cases with no spin in the narrower cells, VASP's r²SCAN+rVV10 gave the saddles' heights over their two ends within 0.008 eV of this program's on average (1.0% of their mean size), and 0.04 eV at worst."], "search": "The learned potential PET-MAD relaxed 112 starts, and then 96 changes to the lowest. The starts brought the free molecule down onto the layer, and as that could bond its centre to the surface, 24 more were docked. Another learned potential relaxed the lowest again, with more starts. DFT relaxed 4 of the proposed structures.", "reaction": "Ir(hfac)(CO)2(g) → Ir(hfac)(CO)2*", "its_energy_eV": {"covered": {"rev-vdW-DF2": -5.73, "r²SCAN+rVV10": -6.49, "optB88-vdW": -5.96, "RPBE": -3.65, "range": "2.84 eV, 52% of their mean size (0.76 eV without RPBE)", "signs": "agree"}, "clean": {"rev-vdW-DF2": -2.85, "r²SCAN+rVV10": -3.62, "optB88-vdW": -2.84, "RPBE": -0.07}}, "rise_from_the_clean_face_eV": {"rev-vdW-DF2": -2.89, "r²SCAN+rVV10": -2.88, "optB88-vdW": -3.12, "RPBE": -3.58, "range": "0.70 eV, 22% of their mean size (0.24 eV without RPBE)", "signs": "agree"}, "in_rev-vdW-DF2": {"bonded": "Ir to 4 Al; O to 2 Al (×2)", "bonded_on_the_clean_face": "Ir to 3 Ir; C to 1 Ir (×4)", "bonds_to_the_slab_Å": {"Ir1–Al(l)": [2.61, 2.62, 2.65, 2.75], "O6–Al(l)": [1.91, 1.92], "O11–Al(l)": [1.84, 1.87]}, "own_bonds_Å": {"Ir1–C2": 1.91, "C2–O3": 1.16, "Ir1–C4": 1.91, "C4–O5": 1.16, "O6–C7": 1.39, "C7–C8": 1.34, "Ir1–C10": 2.32, "C8–C10": 1.47, "C10–O11": 1.47, "C10–C12": 1.53, "C12–F13": 1.36, "C12–F14": 1.36, "C12–F15": 1.35, "C7–C16": 1.5, "C16–F17": 1.38, "C16–F18": 1.35, "C16–F19": 1.34}, "bader_charge_e": -4.07, "bader_charges_e": {"Ir1": -1.3, "C2": 0.91, "O3": -1.11, "C4": 0.89, "O5": -1.1, "O6": -1.45, "C7": 0.48, "C8": 0.02, "C10": 0.29, "O11": -1.43, "C12": 1.73, "F13": -0.62, "F14": -0.65, "F15": -0.63, "C16": 1.72, "F17": -0.65, "F18": -0.62, "F19": -0.63}, "work_function_eV": {"the_layer_alone": 4.57, "with_it": 4.86}, "wavenumbers_cm-1": "30 44 48 50 55 66 75 80 83 83 89 101 123 135 149 172 218 247 270 293 335 367 370 405 410 449 452 456 477 478 488 493 495 531 569 595 624 632 680 731 769 831 859 917 977 1033 1055 1095 1114 1139 1178 1258 1300 1640 1967 1992 3103", "structure_Å": "Ir1 0.00 0.00 3.74; C2 -1.15 1.12 4.77; O3 -1.83 1.79 5.42; C4 0.08 -1.59 4.80; O5 0.08 -2.51 5.50; O6 2.67 3.85 3.25; C7 2.11 3.57 4.49; C8 1.79 2.35 4.96; H9 1.37 2.32 5.97; C10 1.99 1.04 4.32; O11 2.84 1.16 3.12; C12 2.80 0.15 5.26; F13 4.01 0.70 5.57; F14 3.07 -1.07 4.72; F15 2.15 -0.05 6.43; C16 1.98 4.81 5.32; F17 1.47 5.85 4.57; F18 3.19 5.24 5.76; F19 1.18 4.66 6.39; Al(l) 0.49 -2.04 1.97; Al(l) -0.49 1.88 1.93; Al(l) 1.86 0.19 1.89; Al(l) -1.89 -0.54 2.02; Al(l) 1.95 5.03 1.93; Al(l) 3.36 2.56 2.00"}, "notes": ["Ir(hfac)(CO)2* is bound differently on the clean face (Ir to 3 Ir; C to 1 Ir (×4)), so the two faces' values are of unlike states."], "doubts": ["Some of these results are doubtful; see the notes after them."], "notes_on_the_results": {"doubts": ["Ir(hfac)(CO)2* moves an atom of the slab or the layer by 1.15 Å, so it doesn't simply lie on the face as that was cut.", "On PET-MAD 33 of 112 starts of Ir(hfac)(CO)2* broke up, so it may split as it lands. Its state is only the lowest that stayed whole."]}, "run_times": ["a search for a fragment's layers with the learned potential PET-MAD (181 atoms): 2,520 s on 16 vCPUs (AMD EPYC).", "anneals by molecular dynamics, and relaxations with a learned potential, and not DFT (168 atoms): 87 s on one shared H100.", "relaxations with a learned potential, and not DFT, 2 runs (168 to 187 atoms): 2 to 76 s each on one shared H100.", "rev-vdW-DF2 relaxation of a slab in our DFT code, 9 runs (168 to 187 atoms): 155 to 1,021 s each on 16 vCPUs (AMD EPYC, Intel Xeon).", "a run of our DFT code that needed more memory, 4 runs (168 to 187 atoms): 256 to 359 s each on 16 vCPUs (AMD EPYC, Intel Xeon).", "rev-vdW-DF2 single point on a slab in our DFT code, with a search for lower electronic states, 4 runs (168 to 187 atoms): 778 to 1,448 s each on 32 vCPUs (AMD EPYC, Intel Xeon).", "a search for a fragment's poses with the learned potential PET-MAD (187 atoms): 6,046 s on 16 vCPUs (Intel Xeon).", "r²SCAN+rVV10 single point on a slab in our DFT code, with a search for lower electronic states, 2 runs (168 to 187 atoms): 1,509 to 2,377 s each on 16 vCPUs (Intel Xeon).", "optB88-vdW single point on a slab in our DFT code, with a search for lower electronic states, 2 runs (168 to 187 atoms): 177 to 820 s each on 16 vCPUs (AMD EPYC, Intel Xeon).", "RPBE single point on a slab in our DFT code, with a search for lower electronic states, 2 runs (168 to 187 atoms): 310 to 407 s each on 16 vCPUs (Intel Xeon).", "rev-vdW-DF2 single point on a slab in our DFT code, with a search for lower electronic states (168 atoms): 373 s on 16 vCPUs (Intel Xeon).", "rev-vdW-DF2 force constants of an adsorbate by finite differences in our DFT code, 4 runs (187 atoms): 1,570 to 5,862 s each on 16 vCPUs (AMD EPYC, Intel Xeon)."]}